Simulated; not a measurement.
{"formula": "K3Sr2IrO6", "space_group": "C2/m", "property": "effective masses", "method": {"name": "r²SCAN without spin–orbit coupling or phonons, as the bare bands' conductivity masses, averaged over each edge's carriers at 300 K", "program": "The DFT code and BoltzTraP2 26.3.1"}, "notes": ["A carrier's mass is the harmonic mean over directions.", "The distance to the next band is the least at one k-point, among the states within 0.1 eV of the edge.", "Spin–orbit coupling on its heavy atoms can change the masses markedly.", "The moments are held in their order, which a real crystal may have lost at 300 K. Another order, even of nearly the same energy, can halve or double a heavy mass.", "Values are capped at 50 mₑ. A heavier mass is only rough, and the interpolation's noise can make it far too light.", "The remaining notes are on the crystal's structure and ground state.", "The ground state's two gaps alone don't show whether spin–orbit coupling has inverted the bands.", "With spin–orbit coupling a gap in r²SCAN is usually too narrow, unless the bands are inverted, so it needn't be nearer the real one than the gap without.", "The magnetic orders were compared without spin–orbit coupling, which is strong on Ir, and can change which is lowest.", "r²SCAN can choose the wrong magnetic order, or give one to a crystal that really has none."], "caution": "Some of these results are doubtful; see the notes after them.", "structure": {"cell": {"a": 6.054, "b": 10.487, "c": 6.413, "beta": 108.29}, "sites": [["K", "2a", 0, 0, 0], ["K", "4g", 0, 0.3352, 0], ["Sr", "4h", 0, 0.1688, 0.5], ["Ir", "2d", 0, 0.5, 0.5], ["O", "4i", 0.2948, 0, 0.6834], ["O", "8j", 0.2055, 0.3597, 0.693]], "relaxed_in": "r²SCAN", "starting_structure": "a calculated one, made by putting other elements into a structure from the Materials Project or the Crystallography Open Database and relaxing it with the learned potential PET-OMat"}, "values": {"electron_mass_mₑ": 9.0, "electron_masses_by_direction_mₑ": {"along a": 3.2, "along b": "over 50", "normal to the ab plane": "over 50"}, "electron_density_of_states_mass_mₑ": 12, "effective_density_of_conduction_states_at_300_K_per_cm3": 1e+21, "distance_to_the_next_conduction_band_of_its_spin_eV": 0.02, "hole_mass_mₑ": 18, "hole_masses_by_direction_mₑ": {"along b": 11, "at 13° from the normal to the bc plane": 18, "at 13° from c": "over 50"}, "hole_density_of_states_mass_mₑ": 18, "effective_density_of_valence_states_at_300_K_per_cm3": 1.8e+21, "distance_to_the_next_valence_band_of_its_spin_eV": 0.3}, "ground_state": {"method": "r²SCAN", "program": "dft", "energy_above_hull_meV_per_atom": 35, "magnetic_order": "antiferromagnetic"}, "notes_on_the_results": {"notes": ["Electrons: 3.17 mₑ along a, 70 along b and 670 normal to the ab plane, with a harmonic mean of 9.05. Their density-of-states mass, with all bands and valleys, is 11.8 mₑ. At the edge's own wavevector, the next band of its spin lies 0.19 eV higher. Among the states within 0.1 eV of the edge, that vertical distance falls to about 0.02 eV.", "Holes: 10.7 mₑ along b, 18.3 at 13° from the normal to the bc plane and 63 at 13° from c, with a harmonic mean of 18.3. Their density-of-states mass, with all bands and valleys, is 17.5 mₑ. At the edge's own wavevector, the next band of its spin lies 0.43 eV lower. Among the states within 0.1 eV of the edge, that vertical distance falls to about 0.30 eV.", "The gap of these bands, 0.44 eV, is well under HSE06's, 1.71, but HSE06 can overstate the gaps of such compounds, so either may be the nearer.", "The real crystal may be a metal, without these band edges.", "The magnetic cell is twice as large as the crystal's primitive cell. That folds the bands, so the next band can be the same one, brought from another wavevector.", "The remaining notes are on the crystal's structure and ground state.", "Without a U, the gap in r²SCAN of a compound with moments on an open d shell can be several times too narrow.", "By the formula's charges, its Ir has four 5d electrons, and in an octahedron spin–orbit coupling usually leaves such an ion with no moment (J = 0). So the real crystal may well have no moments on Ir, and no order of them. In our tests K₂OsBr₆ and Ba₂YIrO₆ kept their moments even with the coupling, though both are really non-magnetic (Warzanowski et al., doi:10.1103/PhysRevB.108.125120, 2023; and Hammerath et al., arXiv:1707.06027, 2017)."], "on_the_method": {"known_error": "We have no test on magnets or on bands as narrow as its electrons' and holes', whose masses depend strongly on the functional, and whose real carriers often hop as small polarons."}}, "run_times": {"this_property": ["r²SCAN single point with band energies, 6 runs (24 atoms, 108 k-points, spin-polarised): from 14 s (bands at 2 k-points) to 2.6 min (bands at 320 k-points) on 16 vCPUs (Intel Xeon), summing to 7.5 min.", "BoltzTraP2, band interpolation and Boltzmann transport (24 atoms, 8 bands, 302 irreducible k-points): 3 s on 4 vCPUs (AMD EPYC).", "Together these used 2.0 vCPU-hours."]}}